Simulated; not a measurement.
{"formula": "Fe3Al2Si3", "space_group": "P-1", "property": "point defect", "of": {"defect": "B on Si's site", "site": ["Si", "2i", 0.2752, 0.0411, 0.5322]}, "method": {"name": "r²SCAN supercell at one k-point, searched from several starting structures in PBEsol, corrected for its size, and set against HSE06's band edges", "program": "VASP 6.6.1, with our DFT code for the band edges and the permittivity, and pydefect 0.10.1 for the correction", "known_error": "Twenty-four acceptors' levels were 0.26 eV from measured ones on average, and mostly too deep; formation energies were 0.5 eV off for Schottky and Frenkel pairs, nearly all in halides, and a like calculation of neutral oxygen vacancies was 0.8 eV off."}, "notes": ["Charges from +1 to −3 were calculated, in a supercell of 80 atoms whose images lie 9.9 Å apart. There, at one mean-value k-point, away from Γ, VASP relaxed 15 defect structures with PBEsol, and then, with r²SCAN, the best at each charge that the defect held. A relaxation stops, often at its first step in the second functional, once it is predicted to gain under 4 meV more in the first or 8 meV in the second, and that gain is counted. One that runs out of steps may have up to 50 meV left. The size correction (after Kumagai and Oba) uses a static permittivity of 37 to 49 by axis, from our DFT code's perturbation theory with r²SCAN. That functional gives this crystal a direct gap of only 0.43 eV, so the permittivity is a rough one, from a coarse k-mesh that avoids the points of high symmetry. Of three sites it is on the one that is lowest at a charge of −1, by 0.37 and 0.83 eV in PBEsol. Its other charges were started only there, and on another site its levels may differ.", "Only the nearest neighbours are listed, so longer bonds may be left out. HSE06 may make the gap of a non-magnetic compound of Fe far too wide, as it does pyrite's by over 1 eV, so levels may lie nearer one edge or both than is given. The edges' error also passes into the formation energies of charged states, and of those with a shallow or localised carrier.", "The remaining notes are on the crystal's structure and ground state.", "In an intermetallic compound, boride, carbide or silicide of a transition metal, the gap in r²SCAN can be too wide as well as too narrow."], "caution": "Some of these results are doubtful; see the notes after them.", "structure": {"cell": {"a": 4.561, "b": 6.27, "c": 7.392, "alpha": 101.84, "beta": 106.79, "gamma": 100.59}, "sites": [["Fe", "2i", 0.0392, 0.2913, 0.4143], ["Fe", "2i", 0.1345, 0.3181, 0.0569], ["Fe", "2i", 0.3645, 0.028, 0.2328], ["Al", "2i", 0.0505, 0.6443, 0.272], ["Al", "2i", 0.4135, 0.6749, 0.0511], ["Si", "2i", 0.1802, 0.9771, 0.8876], ["Si", "2i", 0.2752, 0.0411, 0.5322], ["Si", "2i", 0.4582, 0.587, 0.6521]], "relaxed_in": "r²SCAN", "starting_structure": "a measured one from the Crystallography Open Database"}, "values": {"host_band_gap_eV": 1.0, "stable_charges": [0, -1], "further_charges_may_be_stable": true, "transition_levels": [{"charges": "0/-1", "above_valence_band_eV": null, "below_conduction_band_eV": null}], "formation_energy_with_fermi_level_at_valence_band_top_eV": {"0": null, "-1": 1.13}, "formation_energy_with_fermi_level_in_mid_gap_eV": 0.63, "growth_for_these_energies": {"favours_the_defect": "most", "chemical_potentials_from_elements_at_0_K_eV": {"B": -0.19, "Si": -0.17}, "in_equilibrium_with": ["solid FeSi₂ from the Materials Project", "solid Fe₂AlB₂ from the Materials Project", "solid Fe₃Al₉Si (structure by analogy)"]}}, "ground_state": {"method": "r²SCAN", "program": "our DFT code", "energy_above_hull_meV_per_atom": 0, "magnetic_order": "none"}, "notes_on_the_results": {"notes": ["Aligned by the mean electrostatic potential, HSE06's valence-band top lies 0.25 eV below r²SCAN's, and its conduction-band bottom 0.36 eV above r²SCAN's, whose gap is 0.39 eV with the supercell's settings. Unless it is said below, a deep level stays put while those edges move, so its depth changes by that edge's shift.", "The level (0/−1) isn't settled: at a charge of 0, not every starting structure settled in the search for a distortion that traps its hole. It isn't known whether the defect can turn positive.", "At a charge of −1, it has 4 Fe at 2.11 to 2.51 Å, 2 Si at 2.15 to 2.19 Å and 1 Al at 2.46 Å, where Si had 4 Fe at 2.20 to 2.47 Å, 2 Si at 2.35 Å and 1 Al at 2.63 Å.", "These further numbers aren't settled. With a calculated band mass of 0.6 free-electron masses, a hydrogen-like model would bind the hole at a charge of 0 by under 0.01 eV.", "These numbers aren't settled, and are only for information. With the Fermi level at the valence-band top, the formation energy came out at 1.12 eV or less at a charge of 0. A bound isn't a run's energy, but that of the next charge with a weakly bound carrier added."]}, "run_times": {"this_property": ["Our DFT code, r²SCAN single point (16 atoms, 60 k-points): 6 s on 4 vCPUs (AMD EPYC).", "Our DFT code, HSE06 single point with band energies (16 atoms, 96 k-points, bands at 4 k-points): 4.7 min on 16 vCPUs (Intel Xeon).", "Our DFT code, r²SCAN single point with band energies (16 atoms, 112 k-points, bands at 4 k-points): 5 s on 16 vCPUs (AMD EPYC).", "Our DFT code, r²SCAN DFPT permittivity and Born charges with their ground state (16 atoms, 45 k-points): 81 s on 16 vCPUs (AMD EPYC).", "Our DFT code, r²SCAN DFPT Γ-point phonons with their ground state (16 atoms, 45 k-points): 42 s on 16 vCPUs (Intel Xeon).", "pydefect, finite-size charge corrections, 14 runs: 2 to 3 s each on 4 vCPUs (AMD EPYC), summing to 30 s.", "Its runs, timed or not, include those on the perfect crystal, and any on an element, but not those behind its hull of competing phases."]}}